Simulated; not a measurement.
{"formula": "Ni3Ru2Pt4", "space_group": "C2/m", "property": "electric field gradients and quadrupole couplings", "method": {"name": "r²SCAN", "program": "our DFT code", "known_error": "These runs use our DFT code's usual PAW data, as the ground state did."}, "notes": ["The gradients are for atoms at rest. Vzz is the tensor's principal value of largest size. A coupling is the size of eQVzz/h, for the isotope's tabulated quadrupole moment Q (Stone, IAEA, INDC(NDS)-0833, 2021). A site's number counts its element's sites in the structure's order.", "Spin–orbit coupling is left out, which can move the gradients at and beside Pt. In our tests it moved some heavy elements' by next to nothing, and Bi's in Bi₂Se₃ by over half.", "The gradients are those of the magnetic state, whose order, uneven filling of the orbitals or slight distortion can give a site a gradient or an asymmetry that the structure's symmetry forbids. Where it makes a site's atoms differ, the largest is given. An NQR line leaves out the hyperfine field of that order, which would split it.", "The remaining notes are on the crystal's structure and ground state.", "The magnetic orders were compared without spin–orbit coupling, which is strong on Ru, and can change which is lowest.", "r²SCAN can give a metal moments that are too large, or that the real one lacks, and can choose the wrong order."], "caution": "Some of these results are doubtful; see the notes after them.", "values": {"sites": {"Ni1": {"Vzz_1e21_V_per_m2": 2.75, "asymmetry": 0.96, "isotope": "61Ni", "quadrupole_coupling_size_MHz": 10.8, "highest_NQR_line_MHz": 6.17}, "Ni2": {"Vzz_1e21_V_per_m2": 1.31, "asymmetry": 0.82, "isotope": "61Ni", "quadrupole_coupling_size_MHz": 5.12, "highest_NQR_line_MHz": 2.83}, "Ru": {"Vzz_1e21_V_per_m2": -1.65, "asymmetry": 0.87, "isotope": "101Ru", "quadrupole_coupling_size_MHz": 18.3, "highest_NQR_line_MHz": 4.95}, "Pt1": {"Vzz_1e21_V_per_m2": -4.7, "asymmetry": 0.03, "Vzz_axis": "towards a neighbouring Ni"}, "Pt2": {"Vzz_1e21_V_per_m2": 1.9, "asymmetry": 0.17, "Vzz_axis": "at 83° to its shortest bond (to Pt)"}}}, "structure": {"cell": {"a": 8.478, "b": 3.795, "c": 7.986, "beta": 109.15}, "sites": [["Ni", "2a", 0, 0, 0], ["Ni", "4i", 0.3322, 0, 0.4476], ["Ru", "4i", 0.3277, 0, 0.7673], ["Pt", "4i", 0.0076, 0, 0.3352], ["Pt", "4i", 0.3342, 0, 0.1112]], "relaxed_in": "r²SCAN", "starting_structure": "a calculated one from the Alexandria database"}, "ground_state": {"method": "r²SCAN", "program": "our DFT code", "energy_above_hull_meV_per_atom": 102, "magnetic_order": "ferromagnetic", "kind_of_order_is_decided_in_this_method": false}, "notes_on_the_results": {"notes": ["By Löwdin's projections in our DFT code, Pt1's d orbitals hold 8.92 electrons, and dxy + dx²−y² − (dxz + dyz)/2 − dz² is −0.06, with z along the axis of Vzz; Pt2's d orbitals hold 8.90 electrons, and dxy + dx²−y² − (dxz + dyz)/2 − dz² is −0.03, with z along the axis of Vzz. These counts move charge from anions to cations, so they compare only between sites with like neighbours, and to about 0.03 electron. A positive imbalance makes Vzz more positive, but uneven p orbitals, which aren't counted, often outweigh it.", "The gradient at Pt1 and Pt2 is what is left of large parts that cancel.", "The gradient at Ni1 and Ni2 is less sure than the known error says. In our repeats of gradients over 0.3 × 10²¹ V/m² that passed our other checks, our DFT code's and VASP's sizes differed by over a quarter at 17 of 48 sites of Ni, against 4% of the sites of most other elements.", "At Ni1, Ni2 and Ru, a coarser mesh of k-points may change the gradient by up to a quarter, or by 0.04 × 10²¹ V/m² where it is small.", "We haven't compared a gradient at Pt1 and Pt2 with measurement, so the known error doesn't cover it.", "Where the asymmetry is near 1, Vzz's sign and axis say little.", "The remaining notes are on the crystal's structure and ground state.", "The magnetic order is undecided, since the lowest states are too close to rank with confidence."]}, "run_times": {"this_property": ["Our DFT code, r²SCAN single point with electric field gradients (9 atoms, 3,456 k-points, spin-polarised): 5.3 min on 16 vCPUs (Intel Xeon).", "Our DFT code, r²SCAN single point with electric field gradients on a coarser k-mesh as a check (9 atoms, 1,701 k-points, spin-polarised): 7.2 min on 16 vCPUs (Intel Xeon).", "Our DFT code, r²SCAN single point (9 atoms, 784 k-points, spin-polarised): 2.0 min on 16 vCPUs (Intel Xeon).", "Together these used 3.9 vCPU-hours."]}}